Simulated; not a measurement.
{"formula": "MoCrPd6", "space_group": "P4/mmm", "property": "Bader charges", "method": {"name": "r²SCAN, with Bader's analysis of the density", "program": "our DFT code", "known_error": "In our tests on over 100 crystals, our DFT code's and VASP's mean charges of an element differed by 0.01 e in the median, and by about 0.3 e at most, in perchlorates, where our DFT code's match a calculation with all the electrons."}, "notes": ["Sites are numbered by element in the order of the structure's list, and are given only where an element's atoms differ by 0.05 e or more.", "A Bader charge is not an oxidation state: in a salt it's usually smaller, and in an alloy it also counts how the atoms share the space.", "Our own script averages the atoms' charges, and gives any maximum of the density on a bond between two like atoms of a non-metal or metalloid to those atoms.", "Electrons between the atoms, as in an electride, count as an atom's unless the density has a maximum there.", "The remaining notes are on the crystal's structure and ground state.", "r²SCAN puts the magnetic metals Cr, Fe and Co too low in energy beside many of their compounds, so one that has been made can seem unstable, most of all where that element is among its competing phases.", "r²SCAN can give a metal moments that are too large, or that the real one lacks, and can choose the wrong order."], "values": {"mean_charges_e": {"Mo": 1.08, "Cr": 0.95, "Pd": -0.34}, "charges_of_unlike_sites_e": {"Pd1": -0.3, "Pd2": -0.39, "Pd3": -0.33}, "mean_basin_volumes_Å3": {"Mo": 13.3, "Cr": 11.2, "Pd": 15.7}}, "structure": {"cell": {"a": 3.897, "c": 7.825}, "sites": [["Mo", "1a", 0, 0, 0], ["Cr", "1b", 0, 0, 0.5], ["Pd", "1c", 0.5, 0.5, 0], ["Pd", "1d", 0.5, 0.5, 0.5], ["Pd", "4i", 0, 0.5, 0.2439]], "relaxed_in": "r²SCAN", "starting_structure": "a calculated one from the Alexandria database"}, "ground_state": {"method": "r²SCAN", "program": "our DFT code", "energy_above_hull_meV_per_atom": 21, "magnetic_order": "antiferromagnetic"}, "run_times": {"this_property": ["Our DFT code, r²SCAN single point with Bader charges (16 atoms, 392 k-points, spin-polarised): 49 s on 16 vCPUs (AMD EPYC)."]}}